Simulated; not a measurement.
{"formula": "Li3SbS4", "space_group": "I-42m", "property": "electric field gradients and quadrupole couplings", "method": {"name": "r²SCAN", "program": "dft", "known_error": "In our tests on 74 crystals, 83 quadrupole couplings of various elements lay typically 10% from the measured ones, and within 25% four times in five, though small ones can be far off."}, "notes": ["The gradients are for atoms at rest. Vzz is the tensor's principal value of largest size. A coupling is the size of eQVzz/h, for the isotope's tabulated quadrupole moment Q (Stone, IAEA, INDC(NDS)-0833, 2021). A site's number counts its element's sites in the structure's order.", "Spin–orbit coupling is left out, which can move the gradients at and beside Sb. In our tests it moved some heavy elements' by next to nothing, and Bi's in Bi₂Se₃ by over half.", "The remaining notes are on the crystal's structure and ground state.", "The gap in r²SCAN is typically 20 to 30% too narrow, by our tests."], "values": {"sites": {"Li1": {"Vzz_1e21_V_per_m2": 0.098, "asymmetry": 0.0, "isotope": "7Li", "quadrupole_coupling_size_MHz": 0.095, "highest_NQR_line_MHz": 0.047}, "Li2": {"Vzz_1e21_V_per_m2": -0.028, "asymmetry": 0.0, "isotope": "7Li", "quadrupole_coupling_size_MHz": 0.027, "highest_NQR_line_MHz": 0.014}, "Sb": {"Vzz_1e21_V_per_m2": 0.187, "asymmetry": 0.0, "Vzz_axis": "along c", "isotope": "121Sb", "quadrupole_coupling_size_MHz": 2.46, "highest_NQR_line_MHz": 0.737}, "S": {"Vzz_1e21_V_per_m2": 20.5, "asymmetry": 0.05, "isotope": "33S", "quadrupole_coupling_size_MHz": 34.3, "highest_NQR_line_MHz": 17.2}}}, "structure": {"cell": {"a": 5.653, "c": 10.911}, "sites": [["Li", "2a", 0, 0, 0], ["Li", "4d", 0, 0.5, 0.25], ["Sb", "2b", 0, 0, 0.5], ["S", "8i", 0.2389, 0.2389, 0.3746]], "relaxed_in": "r²SCAN", "starting_structure": "a calculated one from the Materials Project"}, "ground_state": {"method": "r²SCAN", "program": "dft", "energy_above_hull_meV_per_atom": 0, "magnetic_order": "none"}, "notes_on_the_results": {"notes": ["By Löwdin's projections, Sb's p orbital along the axis of Vzz holds 0.81 electrons, and the two across it 0.81 each on average. These counts move charge from anions to cations, so they compare only between sites with like neighbours, and to about 0.03 electron. In our tests an imbalance of under 0.2 electron followed the gradient poorly."]}, "run_times": {"this_property": ["r²SCAN single point with electric field gradients (8 atoms, 245 k-points): 4 s on 4 vCPUs (AMD EPYC).", "r²SCAN single point (8 atoms, 245 k-points): 5 s on 4 vCPUs (AMD EPYC).", "Together these used 36 vCPU-seconds."]}}